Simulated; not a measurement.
{"formula": "Ba2Ag4GeSb3", "space_group": "P-4m2", "property": "relaxed structure and formation energy", "method": {"name": "r²SCAN+rVV10", "program": "dft"}, "notes": ["A learned potential took the relaxation's first steps, and DFT finished it. No distortion of lower symmetry was looked for, except any that an order of spins or orbitals brings, so the crystal may be unstable against one.", "The values with spin–orbit coupling rest on a further run, with no atom moved. All the others leave it out.", "The hull is built from a list of measured and predicted phases of these elements, in the same method. Most of those were relaxed by a learned potential and then loosely by DFT, which in a few left the potential's cell as it was.", "In our tests the cohesive energies of 22 transition metals missed by 0.4 eV per atom on average, and a compound carries its elements' errors in proportion.", "The states at the Fermi level are averaged over about 0.1 eV.", "A label such as Ag1 counts that element's sites, in the structure's order.", "Our list of phases has no other structure of this formula, so none was compared."], "structure": {"cell": {"a": 4.724, "c": 11.56}, "sites": [["Ba", "2g", 0, 0.5, 0.2473], ["Ag", "1a", 0, 0, 0], ["Ag", "1b", 0.5, 0.5, 0], ["Ag", "2g", 0, 0.5, 0.6267], ["Ge", "1c", 0.5, 0.5, 0.5], ["Sb", "1d", 0, 0, 0.5], ["Sb", "2g", 0, 0.5, 0.8647]], "relaxed_in": "r²SCAN+rVV10", "before_relaxation": {"source": "a calculated one from the Alexandria database", "space_group": "P-4m2", "cell": {"a": 4.779, "c": 11.746}, "sites": [["Ba", "2g", 0, 0.5, 0.2456], ["Ag", "1a", 0, 0, 0], ["Ag", "1b", 0.5, 0.5, 0], ["Ag", "2g", 0, 0.5, 0.6281], ["Ge", "1c", 0.5, 0.5, 0.5], ["Sb", "1d", 0, 0, 0.5], ["Sb", "2g", 0, 0.5, 0.8654]]}}, "values": {"formation_energy_eV_per_atom": -0.523, "energy_above_hull_meV_per_atom": 47, "cohesive_energy_eV_per_atom": 3.48, "band_gap_eV": 0.0, "states_at_fermi_level_per_eV_per_atom": 0.34, "unenhanced_sommerfeld_coefficient_mJ_per_K2_per_mol_of_atoms": 0.8, "density_g_per_cm3": 7.36, "volume_Å3_per_atom": 25.8, "magnetic_order": "none", "formation_energy_with_spin_orbit_eV_per_atom": -0.524, "band_gap_with_spin_orbit_eV": 0.0, "states_at_fermi_level_with_spin_orbit_per_eV_per_atom": 0.33, "dimensions_of_bonding": 3, "is_polar": false, "nearest_neighbours_Å": {"Ag–Sb": 2.75, "Ag–Ge": 2.78, "Ba–Sb": 3.58}, "neighbours": {"Ba": "6 Sb (4 at 3.58 and 2 at 3.76 Å), 8 Ag (4 at 3.64 and 4 at 3.71 Å) and 2 Ge at 3.76 Å [1 more Sb at 4.42 Å]", "Ag1 and Ag2": "4 Sb at 2.83 Å, 4 Ag at 3.34 Å and 4 Ba at 3.71 Å", "Ag3": "3 Sb (1 at 2.75 and 2 at 2.78 Å), 2 Ge at 2.78 Å and 4 Ba at 3.64 Å", "Ge": "4 Ag at 2.78 Å, 4 Sb at 3.34 Å and 4 Ba at 3.76 Å [distorted cuboctahedron]", "Sb1": "4 Ag at 2.78 Å, 4 Ge at 3.34 Å and 4 Ba at 3.76 Å", "Sb2": "5 Ag (1 at 2.75 and 4 at 2.83 Å) and 4 Ba at 3.58 Å"}, "lowest_mixture_of_other_formulas": [{"formula": "BaAg2Sb2", "space_group": "C2/m", "share_of_atoms": 0.5, "formation_energy_eV_per_atom": -0.583, "structure_is_from": "our own calculations"}, {"formula": "BaAgSb", "space_group": "P6_3/mmc", "share_of_atoms": 0.3, "formation_energy_eV_per_atom": -0.925, "structure_is_from": "the Materials Project"}, {"formula": "Ag", "share_of_atoms": 0.1}, {"formula": "Ge", "share_of_atoms": 0.1}], "energy_above_that_mixture_meV_per_atom": 47}, "notes_on_the_results": {"notes": ["The formation energy is relative to bcc Ba, fcc Ag, diamond Ge and rhombohedral Sb.", "No lower state came from starting with parallel spins."], "on_the_method": {"known_error": "On compounds with a large volume per atom in our tests, it missed measured formation enthalpies by 0.06 eV per atom and volumes by 1.7% on average. Its competing phases and elements may have used any of our builds. Put on one zero, their energies agreed within 0.13 meV per atom in nine of ten, but about one magnetic run in fifty ended in another state."}}, "run_times": {"relaxation_and_ground_state": ["The learned potential PET-MAD, first guess at the structure, which DFT may not use (10 atoms): 8 s on 4 vCPUs (Intel Xeon).", "r²SCAN+rVV10 single point, 5 runs (10 atoms): from 13 s (128 k-points, light settings) to 35 s (384 k-points) on 4 vCPUs (AMD EPYC), summing to 1.9 min.", "r²SCAN+rVV10 relaxation (10 atoms, 144 k-points, 5 steps): 13 s on 16 vCPUs (AMD EPYC).", "r²SCAN+rVV10 single point with band energies (10 atoms, 196 k-points, bands at 101 k-points): 12 s on 16 vCPUs (AMD EPYC).", "r²SCAN+rVV10 single point with density of states (10 atoms, 72 k-points, 576-point k-mesh for the density of states): 7 s on 16 vCPUs (AMD EPYC).", "r²SCAN+rVV10+SOC single point with density of states (10 atoms, 72 k-points, 576-point k-mesh for the density of states): 44 s on 16 vCPUs (AMD EPYC).", "Together these used 29 vCPU-minutes."]}}